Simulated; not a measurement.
{"formula": "NiWO4", "space_group": "P2/c", "property": "relaxed structure and ground state", "method": {"name": "LDA", "program": "dft", "in_general": "The crystal is relaxed with density functional theory in a plane-wave PAW code, using LDA, the local density approximation, with spin. DFT starts from a learned potential's guess (PET-MAD or PET-OMat) where that lies near the starting structure, and from the starting structure too where the guess goes far. A few collinear magnetic orders are tried wherever a moment survives, and the relaxation keeps the starting symmetry unless such an order lowers it. All this is at 0 K, for perfectly ordered crystals, without zero-point energy, spin–orbit coupling, a Hubbard U or long-range dispersion forces.", "caveats": ["Its PAW files were made for PBE, and in tests two programs' LDA formation energies typically differed by 0.01 eV per atom, and by 0.02 in oxides."]}, "structure": {"cell": {"a": 4.45, "b": 5.541, "c": 4.848, "beta": 89.83}, "sites": [["Ni", "2e", 0, 0.152, 0.25], ["W", "2f", 0.5, 0.6772, 0.25], ["O", "4g", 0.235, 0.1182, 0.5903], ["O", "4g", 0.2722, 0.3894, 0.0747]], "relaxed_in": "LDA", "starting_structure": "a measured one from the Crystallography Open Database", "before_relaxation": {"space_group": "P2/c", "cell": {"a": 4.599, "b": 5.661, "c": 4.907, "beta": 90.03}, "sites": [["Ni", "2e", 0, 0.1616, 0.25], ["W", "2f", 0.5, 0.6786, 0.25], ["O", "4g", 0.2356, 0.1228, 0.6047], ["O", "4g", 0.2759, 0.3895, 0.0796]]}}, "values": {"volume_Å3_per_atom": 9.96, "density_g_per_cm3": 8.52, "formation_energy_eV_per_atom": -1.95, "band_gap_eV": 0.68, "least_direct_gap_eV": 0.74, "magnetic_order": "antiferromagnetic", "net_spin_moment_μB_per_formula_unit": 0.0, "largest_atomic_spin_moment_μB": 1.32}, "measured": ["Measured at an unlisted temperature: a = 4.599 Å, b = 5.661 Å, c = 4.907 Å and β = 90.03° (Weitzel, Zeitschrift für Kristallographie 144, 238, 1976; COD 8103678). The relaxed volume is 6.4% smaller. In the measured cell, the relaxed fractional coordinates put every atom within 0.08 Å of its measured place."], "notes_on_the_results": {"notes": ["Relaxed NiWO₄: space group P2/c, 12 atoms in the primitive cell, 9.96 Å³ per atom, 8.52 g/cm³", "Neighbours: Ni has 6 O (2 at 1.96 and 4 at 1.98 Å) [NiO₆ octahedron, angles 82 to 97°]. W has 6 O (2 at 1.81, 2 at 1.91 and 2 at 2.07 Å) [WO₆ octahedron, uneven bonds, angles 77 to 102°]. O1 has 1 W at 1.81 Å and 2 Ni at 1.96 and 1.98 Å. O2 has 2 W at 1.91 and 2.07 Å and 1 Ni at 1.98 Å. The shortest Ni–Ni distance is 2.95 Å, W–W 3.12 Å and Ni–W 3.42 Å.", "Formation energy: −1.950 eV per atom, from ferromagnetic fcc Ni (space group Fm-3m), bcc W (space group Im-3m) and O₂ molecules.", "Magnetism: antiferromagnetic, with no net moment. Spins are parallel out to 2.95 Å, and opposed in all of the Ni–Ni pairs at 4.45 Å and in none at 4.56 Å. The spins form alternating (100) layers, 4.5 Å apart. The moments within atomic spheres, whose radii are about 0.4 of each atom's shortest bond and so grow with it, are Ni ±1.32, O1 ±0.08 μB.", "This is the lowest state found from 13 collinear starts. On the structure relaxed from parallel spins, rougher runs with fewer k-points give the states these energies in meV per Ni, by the share of Ni–Ni pairs that are opposed: this order (none at 2.95 Å, all at 4.46 Å and none at 4.57 Å), −63; none at 2.95 Å, none at 4.46 Å and all at 4.57 Å, −39; half at 2.95 Å, all at 4.46 Å and half at 4.57 Å, −38; half at 2.95 Å, none at 4.46 Å and half at 4.57 Å, −32; all at 2.95 Å, none at 4.46 Å and all at 4.57 Å, −27; parallel, 0. With each relaxed and with the full k-points, this state lies 65 meV per Ni below parallel spins. The list leaves out further states, from −31 up. In the list, the state at 0 is a metal.", "Band gap (LDA): 0.68 eV, indirect. The least direct gap is 0.74 eV. That is in the zone of the magnetic cell, which is twice as large as the crystal's primitive cell and folds its bands."]}, "run_times": {"this_calculation": ["LDA single point, 13 runs: from 5 s (12 atoms, 144 k-points, light settings) to 46 s (24 atoms, 80 k-points, spin-polarised, light settings) on 4 vCPUs (Intel Xeon), summing to 4.8 min.", "LDA single point, 6 runs (spin-polarised): from 12 s (24 atoms, 80 k-points, light settings) to 40 s (24 atoms, 90 k-points, light settings) on 16 vCPUs (Intel Xeon), summing to 2.4 min.", "LDA relaxation, 3 runs (spin-polarised): from 22 s (12 atoms, 300 k-points, 2 steps) to 91 s (24 atoms, 72 k-points, 6 steps) on 16 vCPUs (Intel Xeon), summing to 2.7 min.", "LDA single point with band energies, 4 runs (24 atoms, 150 k-points, spin-polarised): from 15 s (bands at 15 k-points) to 90 s (bands at 160 k-points) on 16 vCPUs (Intel Xeon), summing to 2.4 min.", "Together these used 2.3 vCPU-hours."]}}